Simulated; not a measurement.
{"title": "On bare bixbyite Y₂O₃(111), TaF₅ converts the oxide: one Y atom leaves with F ligands, and the rest of the reagent stays", "sort": "conversion", "process": "A model of a step in thermal atomic layer etching. Materials and reagents are varied systematically, so this pair needn't be a known or workable etch.", "surface": "bare bixbyite Y₂O₃(111). The reacting atom is one of the top Y atoms, chosen for its low coordination. It starts with 5 O as neighbours.", "notation": "Each energy is that of its equation's right side less the left, so it's negative where energy is released. What isn't in square brackets is a gas.", "series": [{"series": "On oxides, TaF₅ converts the oxide: a metal atom leaves with F ligands, and the rest of the reagent stays", "what_changes": "the surface", "here": "bare bixbyite Y₂O₃(111)"}, {"series": "On the (111) face of a bixbyite oxide, TaF₅ converts the oxide: a metal atom leaves with F ligands, and the rest of the reagent stays", "what_changes": "the compound", "here": "Y₂O₃"}, {"series": "On bare bixbyite Y₂O₃(111), a reagent converts the oxide: one Y atom leaves with F ligands, and the rest of the reagent stays", "what_changes": "the reagent", "here": "TaF₅"}], "method": {"slab": "The slab was cut from the bulk crystal, with 3 trilayers, of which the lowest is held. Its back is bare and relaxed. For this record DFT relaxed all but the 40 held atoms of the slab's 120 (Y₄₈O₇₂), in a periodic cell of 14.97 by 14.97 Å at 120° (1.94 nm²) that is 27.5 Å high.", "dft": "Plane-wave PAW DFT in our DFT code, with a cutoff of 570 eV (around which the plane waves fade out), the Γ point alone, Gaussian smearing of 0.02 eV and a dipole correction. Each gas is one molecule in a box, at the same cutoff. Structures were converged on r²SCAN+rVV10's own forces, to 0.03 eV/Å unless a doubt says otherwise, by our optimiser, in which a learned potential only chooses the next point. Each energy is then a single point with a search for lower electronic states, magnetic ones included. The values in HSE06-D3(BJ), rev-vdW-DF2, RPBE and ωB97M-V are such single points on r²SCAN+rVV10's structures, and not those methods' own minima or saddles. RPBE has no dispersion term, so can put a state that dispersion binds, as it does a large adsorbed molecule, far too high.", "search": "Each changed surface was searched with the potential PET-MAD-S 1.6, learned from r²SCAN without spin, with D3(BJ) added, in 432 relaxations from random starts, short hot dynamics, ligands placed anew and hops of anions. Only forms in which every ligand is whole and bonded to some metal atom or the new centre, and no other metal atom has moved by over 1.6 Å, were counted. Those counts include a deeper search, from new starts and with more moves of anions, for the surface with 1 Ta in place of its Y atom, and 2 F adsorbed. Molecules' shapes and spins were searched with the learned potential OrbMol-v2. DFT relaxed the lowest one or few of each, and its own lowest is given. A lower form may exist."}, "known_errors": ["This sort of step hasn't been checked against measurements on surfaces.", "A search with twice the effort and another seed led DFT to a form of one of the changed surfaces over 0.1 eV lower in 11 of 46 repeated cases (by up to 1.33 eV). Those repeats were made without any deeper search. On halides, slabs with 1.5 to 2.1 times the atoms changed 12 cases' energies by 0.076 eV on average (2.1% of their mean size), and by at most 0.22. VASP, on the same structures and where it found the same total moments, changed 26 cases' energies by 0.035 eV on average (1.3% of their mean size), and by at most 0.18. A finer k-mesh changed 24 cases' energies by 0.007 eV on average (0.2% of their mean size), and by at most 0.08.", "With two or more ligands on the atom, one search alone can miss a far lower form. ", "Molecules and crystals passed our check of the changes between like cases, against measured or tabulated enthalpies, which include the vibrations that these energies lack. r²SCAN+rVV10's mean errors, with their shares of the enthalpies' mean size, were 0.17 eV (5%) for 19 sublimations of halides, 0.10 eV (9%) for 13 gaseous dimers and adducts, 0.31 eV (33%) for 9 gas reactions that each exchange two to four F for Cl (half of it from InF₃ alone) and 0.33 eV (35%) for 4 reactions that form gaseous acetylacetonates. In the first two groups its values mostly lie above the enthalpies. On r²SCAN+rVV10's structures the four shares were 4, 8, 50 and 52% in HSE06-D3(BJ); 11, 10, 39 and 46% in rev-vdW-DF2; 43, 42, 41 and 53% in RPBE; 4, 5, 35 and 24% in ωB97M-V.", "Energies are electronic ones, extrapolated to no smearing, with no zero-point, thermal or entropy terms and no spin–orbit coupling. They hold for this slab and coverage, and the slab's size wasn't varied for this case.", "These are differences between minima. No barrier was calculated, nor any decomposition of the ligands, and each gas is the one written molecule, though some would condense or form larger ones.", "A conversion counts from the free reagent and the bare surface, so it includes the binding of all that stays. The merely adsorbed reagent may lie far lower, so a negative value doesn't show that the oxide is etched."], "values": [{"quantity": "energy of the conversion", "definition": "[the starting surface] + TaF₅ → [the surface with 1 Ta in place of its Y atom, and 2 F adsorbed] + YF₃", "eV": {"r²SCAN+rVV10": -2.92, "HSE06-D3(BJ)": -2.91, "rev-vdW-DF2": -2.8, "RPBE": -2.76, "ωB97M-V": -3.18}, "agreement": "The 4 methods with dispersion agree on the sign, and span 0.38 eV, or 13% of r²SCAN+rVV10's value. RPBE, without dispersion, has the same sign as r²SCAN+rVV10."}], "states": {"about": "All of these are r²SCAN+rVV10's, unless a key names another method. An atom's number is its place in the cell, and a bonded neighbour is any atom within about 1.3 times the sum of the covalent radii. A slab's gap and edges are those of the whole thin slab at its k-points, surface states and underside included, so they aren't the material's own. Where a molecule has no bound empty level, its LUMO is a state of its box. The dipole is the whole cell's, and is positive where its positive end is on top. Numbers differ from state to state. Positions are those of the reacting atom, its ligands and their bonded neighbours, or of the atoms around a vacancy, with the vacuum along +z.", "each": [{"state": "the starting surface", "formula": "Y₄₈O₇₂", "bonded_neighbours_Å": {"Y106": "O115 2.18, O80 2.20, O111 2.24, O109 2.24, O88 2.40"}, "bonds_that_tie_it_to_the_surface_Å": {"Y106": [2.18, 2.2, 2.24, 2.24, 2.4]}, "bader_charges_e": {"Y106": 2.19}, "gap_eV": {"r²SCAN+rVV10": 3.51, "HSE06-D3(BJ)": 4.38}, "band_edges_from_the_vacuum_eV": {"r²SCAN+rVV10": {"highest_filled": -5.7, "lowest_empty": -2.19}, "HSE06-D3(BJ)": {"highest_filled": -6.37, "lowest_empty": -1.99}}, "dipole_e_Å": 0.0}, {"state": "TaF₅", "formula": "TaF₅", "bonded_neighbours_Å": {"Ta1": "F2 1.84, F5 1.84, F3 1.84, F6 1.88, F4 1.88"}, "bader_charges_e": {"Ta1": 3.21, "F6": -0.66}}, {"state": "the surface with 1 Ta in place of its Y atom, and 2 F adsorbed", "formula": "TaY₄₇O₇₂F₂", "other_starts_relaxed_by_dft_lie_higher_by_eV": [0.0, 0.0, 0.07], "bonded_neighbours_Å": {"Ta120": "O114 1.89, O108 1.91, O80 1.93, O110 1.95, O88 2.12"}, "bonds_that_tie_it_to_the_surface_Å": {"Ta120": [1.89, 1.91, 1.93, 1.95, 2.12]}, "ligands'_bonds_to_metal_atoms_Å": ["F: F121–Y99 2.29, F121–Y103 2.36", "F: F122–Y94 2.51, F122–Y102 2.42, F122–Y105 2.49"], "bader_charges_e": {"Ta120": 2.89, "F121": -0.85, "F122": -0.86, "sum over the ligands": -1.71}, "gap_eV": {"r²SCAN+rVV10": 3.55, "HSE06-D3(BJ)": 4.39}, "band_edges_from_the_vacuum_eV": {"r²SCAN+rVV10": {"highest_filled": -5.95, "lowest_empty": -2.41}, "HSE06-D3(BJ)": {"highest_filled": -6.62, "lowest_empty": -2.22}}, "dipole_e_Å": -0.31}, {"state": "YF₃", "formula": "YF₃", "bonded_neighbours_Å": {"Y1": "F2 1.99, F4 1.99, F3 1.99"}, "bader_charges_e": {"Y1": 2.32, "F2": -0.77, "F3": -0.77, "F4": -0.77}, "homo_lumo_gap_eV": {"r²SCAN+rVV10": 6.48, "HSE06-D3(BJ)": 7.48}}]}, "run_times": ["r²SCAN+rVV10 relaxation in our DFT code, with the learned potential PET-MAD choosing the steps, 5 runs (120 to 122 atoms): 65 to 117 s each on 16 vCPUs (AMD EPYC, Intel Xeon).", "r²SCAN+rVV10 single point in our DFT code, with a search for lower electronic states, 5 runs (120 to 122 atoms): 197 to 525 s each on 16 vCPUs (AMD EPYC, Intel Xeon).", "search for low forms with the learned potential PET-MAD and D3(BJ), 4 runs (122 atoms): 1,667 to 3,117 s each on 16 vCPUs (AMD EPYC).", "search for low forms with the learned potential PET-MAD and D3(BJ) (120 atoms): 2,345 s on 32 vCPUs (AMD EPYC).", "rev-vdW-DF2 single point in our DFT code, with a search for lower electronic states, 2 runs (120 to 122 atoms): 75 to 318 s each on 16 vCPUs (AMD EPYC, Intel Xeon).", "RPBE single point in our DFT code, with a search for lower electronic states, 2 runs (120 to 122 atoms): 60 to 80 s each on 16 vCPUs (AMD EPYC, Intel Xeon).", "HSE06-D3(BJ) single point in our DFT code, with a search for lower electronic states (120 atoms): 18 s on one H200.", "ωB97M-V single point in our DFT code, with a search for lower electronic states (120 atoms): 44 s on one H200.", "search for a molecule's low forms with the learned potential OrbMol-v2, 2 runs (4 to 6 atoms): 13 s each on 8 vCPUs (AMD EPYC, Intel Xeon).", "r²SCAN+rVV10 relaxation of a molecule in our DFT code, with the learned potential OrbMol-v2 choosing the steps, 2 runs (4 to 6 atoms): 16 to 56 s each on 16 vCPUs (AMD EPYC, Intel Xeon).", "r²SCAN+rVV10 single point of a molecule in our DFT code, with a search for lower electronic states, 2 runs (4 to 6 atoms): 41 to 120 s each on 8 vCPUs (AMD EPYC, Intel Xeon).", "rev-vdW-DF2 single point of a molecule in our DFT code, with a search for lower electronic states, 2 runs (4 to 6 atoms): 20 to 22 s each on 8 vCPUs (AMD EPYC).", "RPBE single point of a molecule in our DFT code, with a search for lower electronic states, 2 runs (4 to 6 atoms): 12 to 13 s each on 8 vCPUs (AMD EPYC).", "HSE06-D3(BJ) single point of a molecule in our DFT code, with a search for lower electronic states (6 atoms): 132 s on 16 vCPUs (Intel Xeon).", "ωB97M-V single point of a molecule in our DFT code, with a search for lower electronic states (6 atoms): 57 s on 16 vCPUs (AMD EPYC).", "HSE06-D3(BJ) single point in our DFT code, with a search for lower electronic states (122 atoms): 24 s on one H100.", "ωB97M-V single point in our DFT code, with a search for lower electronic states (122 atoms): 59 s on one H100.", "HSE06-D3(BJ) single point of a molecule in our DFT code, with a search for lower electronic states (4 atoms): 25 s on 8 vCPUs (AMD EPYC).", "ωB97M-V single point of a molecule in our DFT code, with a search for lower electronic states (4 atoms): 103 s on 8 vCPUs (AMD EPYC)."]}